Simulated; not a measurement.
{"formula": "NaVSi2O6", "space_group": "C2/c", "property": "relaxed structure and ground state", "method": {"name": "LAK", "program": "VASP 6.6.1", "in_general": "The crystal is relaxed with density functional theory in VASP, a plane-wave PAW code, using LAK, a meta-GGA functional, with spin. DFT starts from a learned potential's guess (PET-MAD or PET-OMat) where that lies near the starting structure, and from the starting structure too where the guess goes far. A few collinear magnetic orders are tried wherever a moment survives, and the relaxation keeps the starting symmetry unless such an order lowers it. All this is at 0 K, for perfectly ordered crystals, without zero-point energy, spin–orbit coupling, a Hubbard U or long-range dispersion forces. VASP gives the energies, forces and stresses, and our own optimiser moves the atoms and the cell, with the stress corrected for the finite cutoff."}, "structure": {"cell": {"a": 9.683, "b": 8.739, "c": 5.322, "beta": 106.89}, "sites": [["Na", "4e", 0, 0.2007, 0.25], ["V", "4e", 0, 0.5945, 0.25], ["Si", "8f", 0.2072, 0.0902, 0.7542], ["O", "8f", 0.1175, 0.4191, 0.15], ["O", "8f", 0.1364, 0.2559, 0.6885], ["O", "8f", 0.1471, 0.0085, 0.9797]], "relaxed_in": "LAK", "starting_structure": "a measured one from the Crystallography Open Database", "before_relaxation": {"space_group": "C2/c", "cell": {"a": 9.634, "b": 8.741, "c": 5.296, "beta": 106.9}, "sites": [["Na", "4e", 0, 0.1986, 0.25], ["V", "4e", 0, 0.5949, 0.25], ["Si", "8f", 0.2082, 0.0906, 0.7608], ["O", "8f", 0.1153, 0.4205, 0.144], ["O", "8f", 0.139, 0.2569, 0.6946], ["O", "8f", 0.1476, 0.0092, 0.9868]]}}, "values": {"volume_Å3_per_atom": 10.77, "density_g_per_cm3": 3.49, "formation_energy_eV_per_atom": -2.868, "band_gap_eV": 1.35, "least_direct_gap_eV": 1.35, "magnetic_order": "antiferromagnetic", "net_spin_moment_μB_per_formula_unit": 0.0, "largest_atomic_spin_moment_μB": 1.52}, "measured": ["Measured at 296 K: a = 9.634 Å, b = 8.741 Å, c = 5.296 Å and β = 106.90° (Ohashi et al., Acta Crystallographica C, 1994; COD 2010143). The relaxed volume is 1.0% larger. In the measured cell, the relaxed fractional coordinates put every atom within 0.04 Å of its measured place."], "notes_on_the_results": {"notes": ["Relaxed NaVSi₂O₆: space group C2/c, 20 atoms in the primitive cell, 10.77 Å³ per atom, 3.49 g/cm³", "Neighbours: Na has 8 O (6 at 2.36 to 2.42 and 2 at 2.85 Å). V has 6 O (2 at 1.95, 2 at 2.07 and 2 at 2.11 Å) [VO₆ octahedron, angles 83 to 96°]. Si has 4 O at 1.60 to 1.65 Å [SiO₄ tetrahedron, angles 105 to 117°]. O1 has 1 Si at 1.63 Å, 2 V at 2.07 and 2.11 Å and 1 Na at 2.36 Å. O2 has 1 Si at 1.60 Å, 1 V at 1.95 Å (Si–O–V 147°) and 1 Na at 2.37 Å. O3 has 2 Si at 1.64 and 1.65 Å (140° apart) and 2 Na at 2.42 and 2.85 Å. The shortest Na–Si distance is 3.00 Å, Si–Si 3.09 Å, V–V 3.13 Å, Na–V 3.21 Å and V–Si 3.26 Å.", "Formation energy: −2.868 eV per atom, from bcc Na (space group Im-3m), bcc V (space group Im-3m, antiferromagnetic in LAK, unlike the real metal), Si (space group Fd-3m) and O₂ molecules.", "Magnetism: antiferromagnetic, with no net moment. Spins are opposed in all of the V–V pairs at 3.13 Å. The spins form alternating (001) layers, 2.5 Å apart. The moments within atomic spheres, whose radii are about 0.4 of each atom's shortest bond and so grow with it, are V ±1.52 μB.", "This is the lowest state found from 11 collinear starts. On the structure relaxed from parallel spins, rougher runs with fewer k-points give the states these energies in meV per V, by the share of V–V pairs that are opposed: all at 3.15 Å and none at 5.50 Å, −7.9; none at 3.15 Å and all at 5.50 Å, −3.9; all at 3.15 Å and half at 5.50 Å, −3.7; this order (all at 3.15 Å and all at 5.50 Å), −3.1; parallel, 0. With each relaxed and with the full k-points, this state lies 4.9 meV per V below parallel spins. The order that is lowest in the list ends 0.2 meV per V above this one. The list leaves out further states, from −2.3 up.", "Band gap (LAK): 1.35 eV, direct, at the zone-boundary point k = (1, 0, 0). The valence bands are as high at the zone-boundary point k = (0.5, 0.5, 0), to within 0.01 eV. Here k is in the reciprocal axes of the conventional cell."]}, "run_times": {"this_calculation": ["VASP, LAK single point, 7 runs (20 atoms, 24 k-points, light settings): from 4.1 min to 9.8 min (spin-polarised) on 4 vCPUs (AMD EPYC), summing to 55 min.", "VASP, LAK single point, 13 runs (spin-polarised): from 6.1 min (40 atoms, 12 k-points, light settings) to 71 min (40 atoms, 54 k-points) on 16 vCPUs, summing to 4.3 h.", "The learned potential PET-OMat, finite-difference Hessian to precondition DFT's relaxation, 3 runs: from 11 s (20 atoms) to 12 s (40 atoms) on 4 vCPUs (AMD EPYC), summing to 35 s.", "VASP, LAK relaxation, 4 runs (spin-polarised): from 14 min (20 atoms, 30 k-points, 3 steps) to 80 min (40 atoms, 16 k-points, 3 steps) on 16 vCPUs (AMD EPYC), summing to 2.4 h.", "VASP, LAK single point with band energies (20 atoms, 96 k-points, bands at 137 k-points, spin-polarised): 73 min on 16 vCPUs (AMD EPYC).", "Together these used 131 vCPU-hours."]}}